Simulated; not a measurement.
{"material": "β-Al₀.₅In₀.₂₅Ga₁.₂₅O₃/β-AlIn₀.₂₅Ga₀.₇₅O₃ on β-Ga₂O₃(001)", "family": "junctions of β-Ga₂O₃'s alloys", "design": {"substrate": "beta-Ga2O3", "face": "001", "first": "beta-Al0.5In0.25Ga1.25O3", "second": "beta-AlIn0.25Ga0.75O3"}, "junction": "β-Al₀.₅In₀.₂₅Ga₁.₂₅O₃/β-AlIn₀.₂₅Ga₀.₇₅O₃ on β-Ga₂O₃(001)", "structure": "β-gallia", "substrate": "β-Ga₂O₃", "face": "(001)", "method": {"program": "dft", "version": "0.2.0 for most permittivities and relaxations of superlattices", "settings": "PAW at 520 eV. Each layer is relaxed in r²SCAN as a strained bulk crystal. Its band edges are those of a dielectric-dependent hybrid, which is PBE0 with its share of exact exchange set once to the inverse of the layer's electronic permittivity in r²SCAN. r²SCAN adds the shifts from a finer k-mesh and from spin–orbit coupling. The potentials at the atoms of an r²SCAN superlattice line up the two layers, whose middles are held while the interfaces relax, and the barriers are the mean of its two interfaces'."}, "check_against_measurements": {"summary": "The barrier for electrons was compared with 10 measured junctions of β-(Al,Ga)₂O₃ on β-Ga₂O₃ (Bhuiyan et al., 2020, 2021 and 2023; Wakabayashi et al., 2018), each a valence offset from photoemission plus measured gaps, with up to 52% Al, which was rounded to eighths. Its mean error was 0.07 eV in a value and 0.12 eV in a change between two junctions, but nine of the ten come from one laboratory and are uncertain by 0.15 to 0.2 eV, and four are on (100), which isn't offered here since its calculated value depends by up to 0.2 eV on where the alloy's cell is cut. The barrier for holes, on which the type of alignment rests, failed its check, and the face's effect, alloys with In or more Al, other substrates and the gaps are unchecked.", "properties": {"barrier for electrons": {"bar": "met", "least_change_taken_as_resolved": "0.2 eV"}}, "failed": {"barrier for holes": "an error in a change of 0.133 eV, against a bar of 0.06 and 0.125 for predicting no change"}}, "warnings": "An alloy is one small ordered cell, the interfaces are undoped, and the atoms don't vibrate. Whether a layer could be grown, or would relax its strain, separate or take another structure, is untested.", "definitions": "The barrier for electrons is the second layer's conduction edge less the first's, and that for holes is the first's valence edge less the second's. Of the four methods, the last is the result, and the only one that the check against measurements speaks of. The substrate only sets the lattice in the plane. Strain is positive under tension, against a lattice that in an alloy is interpolated linearly between calculated ones.", "barriers_from_the_first_layer_into_the_second_eV": {"r²SCAN": {"electrons": 0.313, "holes": 0.064}, "HSE06": {"electrons": 0.289, "holes": 0.088}, "dielectric-dependent hybrid": {"electrons": 0.348, "holes": 0.2}, "that hybrid with spin–orbit coupling": {"electrons": 0.348, "holes": 0.199}}, "calculated_alignment": "straddling (type I)", "layers": [{"material": "β-Al₀.₅In₀.₂₅Ga₁.₂₅O₃", "is_an_ordered_model_of_an_alloy": true, "strains_along_the_cell_vectors_in_the_plane_percent": [-0.57, -0.49], "principal_strains_in_the_plane_percent": [-0.57, -0.49], "strain_along_the_growth_percent": 0.54, "mean_bonds_A": {"In–O": 2.132, "Al–O": 1.954, "Ga–O": 1.995, "Ga–O in tetrahedra": 1.845}, "electronic_permittivity_r2scan": 3.6, "share_of_exact_exchange": 0.278, "orbitals_of_the_edges_r2scan": {"valence": {"O 2p": 0.982, "Ga 3d": 0.009}, "conduction": {"O 2s": 0.294, "O 2p": 0.065, "In 5s": 0.137, "Al 3s": 0.076, "Ga 4s": 0.414, "Ga 4p": 0.009}}, "gap_eV": {"r²SCAN": 3.051, "HSE06": 4.152, "dielectric-dependent hybrid": 5.158, "that hybrid with spin–orbit coupling": 5.159}, "structure_before_relaxing_A": {"symbols": ["O", "O", "O", "O", "O", "O", "O", "O", "O", "O", "O", "O", "In", "Al", "Ga", "Al", "Ga", "Ga", "Ga", "Ga"], "cell": [[12.254, 0.0, 0.0], [0.0, 3.039, 0.0], [-1.350097, 0.0, 5.674144]], "positions": [[1.873399, 0.0, 0.624156], [8.000399, 1.5195, 0.624156], [5.731009, 0.0, 1.458255], [11.858009, 1.5195, 1.458255], [9.544065, 0.0, 2.479601], [3.417065, 1.5195, 2.479601], [1.359837, 0.0, 3.194543], [7.486837, 1.5195, 3.194543], [5.172894, 0.0, 4.215889], [-0.954106, 1.5195, 4.215889], [9.030503, 0.0, 5.049988], [2.903503, 1.5195, 5.049988], [7.663709, 0.0, 1.781681], [1.536709, 1.5195, 1.781681], [3.240193, 0.0, 3.892463], [9.367193, 1.5195, 3.892463], [10.87437, 0.0, 1.163199], [4.74737, 1.5195, 1.163199], [0.029533, 0.0, 4.510944], [6.156533, 1.5195, 4.510944]]}, "structure_after_relaxing_A": {"symbols": ["O", "O", "O", "O", "O", "O", "O", "O", "O", "O", "O", "O", "In", "Al", "Ga", "Al", "Ga", "Ga", "Ga", "Ga"], "cell": [[12.254, 0.0, 0.0], [0.0, 3.039, 0.0], [-1.357495, 0.0, 5.686723]], "positions": [[1.833737, -0.0, 0.675448], [8.086877, 1.5195, 0.486516], [5.567085, -0.0, 1.373187], [11.932303, 1.5195, 1.487294], [9.687094, 0.0, 2.614732], [3.297608, 1.5195, 2.429981], [1.309746, -0.0, 3.155807], [7.592457, 1.5195, 3.369727], [5.117476, -0.0, 4.146553], [-0.941034, 1.5195, 4.277917], [9.189158, 0.0, 5.091398], [2.829021, 1.5195, 4.983509], [7.647793, 0.0, 1.826284], [1.483876, 1.5195, 1.797271], [3.184284, -0.0, 3.826205], [9.480741, 1.5195, 3.991919], [10.934995, -0.0, 1.208879], [4.576566, 1.5195, 1.082319], [0.049668, -0.0, 4.56058], [6.105603, 1.5195, 4.481702]]}}, {"material": "β-AlIn₀.₂₅Ga₀.₇₅O₃", "is_an_ordered_model_of_an_alloy": true, "strains_along_the_cell_vectors_in_the_plane_percent": [0.34, 0.6], "principal_strains_in_the_plane_percent": [0.34, 0.6], "strain_along_the_growth_percent": 0.02, "mean_bonds_A": {"In–O": 2.133, "Al–O": 1.958, "Ga–O in tetrahedra": 1.843, "Al–O in tetrahedra": 1.798}, "electronic_permittivity_r2scan": 3.4, "share_of_exact_exchange": 0.294, "orbitals_of_the_edges_r2scan": {"valence": {"O 2p": 0.98, "Al 3p": 0.007}, "conduction": {"O 2s": 0.285, "O 2p": 0.09, "In 5s": 0.163, "Al 3s": 0.141, "Al 3p": 0.008, "Ga 4s": 0.298, "Ga 4p": 0.011}}, "gap_eV": {"r²SCAN": 3.428, "HSE06": 4.528, "dielectric-dependent hybrid": 5.705, "that hybrid with spin–orbit coupling": 5.706}, "structure_before_relaxing_A": {"symbols": ["O", "O", "O", "O", "O", "O", "O", "O", "O", "O", "O", "O", "In", "Al", "Al", "Al", "Ga", "Ga", "Al", "Ga"], "cell": [[12.254, 0.0, 0.0], [0.0, 3.039, 0.0], [-1.336968, 0.0, 5.59338]], "positions": [[1.874844, 0.0, 0.615272], [8.001844, 1.5195, 0.615272], [5.734383, 0.0, 1.437499], [11.861383, 1.5195, 1.437499], [9.549803, 0.0, 2.444307], [3.422803, 1.5195, 2.444307], [1.367229, 0.0, 3.149073], [7.494229, 1.5195, 3.149073], [5.182649, 0.0, 4.155881], [-0.944351, 1.5195, 4.155881], [9.042189, 0.0, 4.978108], [2.915189, 1.5195, 4.978108], [7.667832, 0.0, 1.756321], [1.540832, 1.5195, 1.756321], [3.2492, 0.0, 3.837059], [9.3762, 1.5195, 3.837059], [10.877062, 0.0, 1.146643], [4.750062, 1.5195, 1.146643], [0.039971, 0.0, 4.446737], [6.166971, 1.5195, 4.446737]]}, "structure_after_relaxing_A": {"symbols": ["O", "O", "O", "O", "O", "O", "O", "O", "O", "O", "O", "O", "In", "Al", "Al", "Al", "Ga", "Ga", "Al", "Ga"], "cell": [[12.254, 0.0, 0.0], [0.0, 3.039, 0.0], [-1.364949, 0.0, 5.610081]], "positions": [[1.808498, -0.0, 0.628786], [8.062343, 1.5195, 0.449334], [5.549561, -0.0, 1.362274], [11.947507, 1.5195, 1.499186], [9.696151, 0.0, 2.585628], [3.280902, 1.5195, 2.424053], [1.323047, 0.0, 3.18944], [7.573299, 1.5195, 3.324732], [5.024516, -0.0, 4.069079], [-0.863405, 1.5195, 4.240755], [9.226523, 0.0, 5.025425], [2.862748, 1.5195, 4.87673], [7.638249, 0.0, 1.789975], [1.497318, 1.5195, 1.775201], [3.146693, -0.0, 3.775803], [9.518249, 1.5195, 3.940424], [10.962778, 0.0, 1.209704], [4.560735, 1.5195, 1.061605], [0.041954, 0.0, 4.493204], [6.032838, 1.5195, 4.379474]]}}], "superlattice": {"thicknesses_A": {"β-Al₀.₅In₀.₂₅Ga₁.₂₅O₃": 14.2, "β-AlIn₀.₂₅Ga₀.₇₅O₃": 14.0}, "atoms_held": [1, 4, 7, 10, 13, 16, 19, 21, 23, 25, 26, 28, 31, 34, 37, 39, 41, 44, 46, 48, 51, 53, 54, 56, 58, 60, 63, 66, 69, 72, 75, 78, 80, 82, 85, 88, 91, 93, 95, 98], "structure_before_relaxing_A": {"symbols": ["O", "O", "O", "O", "O", "O", "O", "O", "O", "O", "O", "O", "O", "O", "O", "O", "O", "O", "O", "O", "O", "O", "O", "O", "O", "O", "O", "O", "O", "O", "In", "In", "In", "Al", "Al", "Al", "Ga", "Ga", "Al", "Al", "Ga", "Ga", "Ga", "Ga", "Ga", "Ga", "Ga", "Ga", "Ga", "Ga", "O", "O", "O", "O", "O", "O", "O", "O", "O", "O", "O", "O", "O", "O", "O", "O", "O", "O", "O", "O", "O", "O", "O", "O", "O", "O", "O", "O", "O", "O", "In", "In", "Al", "Al", "Al", "Al", "Al", "Al", "Al", "Al", "Ga", "Ga", "Ga", "Ga", "Al", "Al", "Al", "Ga", "Ga", "Ga"], "cell": [[12.254, 0.0, 0.0], [0.0, 3.039, 0.0], [5.44789, 0.0, 28.24201]], "positions": [[1.833737, 0.0, 0.675448], [12.730242, 0.0, 6.362171], [11.372747, 0.0, 12.048894], [8.086877, 1.5195, 0.486516], [6.729382, 1.5195, 6.173239], [5.371887, 1.5195, 11.859962], [5.567085, 0.0, 1.373187], [4.20959, 0.0, 7.05991], [2.852095, 0.0, 12.746633], [11.932303, 1.5195, 1.487294], [10.574808, 1.5195, 7.174017], [9.217313, 1.5195, 12.86074], [9.687094, 0.0, 2.614732], [8.329599, 0.0, 8.301455], [6.972104, 0.0, 13.988178], [3.297608, 1.5195, 2.429981], [1.940113, 1.5195, 8.116704], [12.836618, 1.5195, 13.803427], [1.309746, 0.0, 3.155807], [12.206251, 0.0, 8.84253], [7.592457, 1.5195, 3.369727], [6.234962, 1.5195, 9.05645], [5.117476, 0.0, 4.146553], [3.759981, 0.0, 9.833276], [11.312966, 1.5195, 4.277917], [9.955471, 1.5195, 9.96464], [9.189158, 0.0, 5.091398], [7.831663, 0.0, 10.778121], [2.829021, 1.5195, 4.983509], [13.725526, 1.5195, 10.670232], [7.647793, 0.0, 1.826284], [6.290298, 0.0, 7.513007], [4.932803, 0.0, 13.19973], [1.483876, 1.5195, 1.797271], [12.380381, 1.5195, 7.483994], [11.022886, 1.5195, 13.170717], [3.184284, 0.0, 3.826205], [14.080789, 0.0, 9.512928], [9.480741, 1.5195, 3.991919], [8.123246, 1.5195, 9.678642], [10.934995, 0.0, 1.208879], [9.5775, 0.0, 6.895602], [8.220005, 0.0, 12.582325], [4.576566, 1.5195, 1.082319], [3.219071, 1.5195, 6.769042], [14.115576, 1.5195, 12.455765], [12.303668, 0.0, 4.56058], [10.946173, 0.0, 10.247303], [6.105603, 1.5195, 4.481702], [4.748108, 1.5195, 10.168425], [9.986286, 0.0, 17.650634], [8.621337, 0.0, 23.260715], [3.986131, 1.5195, 17.471182], [14.875182, 1.5195, 23.081263], [13.727349, 0.0, 18.384122], [12.3624, 0.0, 23.994203], [7.871295, 1.5195, 18.521034], [6.506346, 1.5195, 24.131115], [5.619939, 0.0, 19.607476], [16.50899, 0.0, 25.217557], [11.45869, 1.5195, 19.445901], [10.093741, 1.5195, 25.055982], [10.865784, 0.0, 14.601207], [9.500835, 0.0, 20.211288], [8.135886, 0.0, 25.821369], [4.862036, 1.5195, 14.736499], [15.751087, 1.5195, 20.34658], [14.386138, 1.5195, 25.956661], [14.567253, 0.0, 15.480846], [13.202304, 0.0, 21.090927], [11.837355, 0.0, 26.701008], [8.679332, 1.5195, 15.652522], [7.314383, 1.5195, 21.262603], [5.949434, 1.5195, 26.872684], [6.51526, 0.0, 16.437192], [5.150311, 0.0, 22.047273], [16.039362, 0.0, 27.657354], [12.405485, 1.5195, 16.288497], [11.040536, 1.5195, 21.898578], [9.675587, 1.5195, 27.508659], [15.816037, 0.0, 18.811823], [14.451088, 0.0, 24.421904], [9.675106, 1.5195, 18.797049], [8.310157, 1.5195, 24.40713], [12.68943, 0.0, 15.18757], [11.324481, 0.0, 20.797651], [9.959532, 0.0, 26.407732], [6.806986, 1.5195, 15.352191], [5.442037, 1.5195, 20.962272], [16.331088, 1.5195, 26.572353], [6.886566, 0.0, 18.231552], [5.521617, 0.0, 23.841633], [12.738523, 1.5195, 18.083453], [11.373574, 1.5195, 23.693534], [9.584691, 0.0, 15.904971], [8.219742, 0.0, 21.515052], [6.854793, 0.0, 27.125133], [3.321575, 1.5195, 15.791241], [14.210626, 1.5195, 21.401322], [12.845677, 1.5195, 27.011403]]}, "structure_after_relaxing_A": {"symbols": ["O", "O", "O", "O", "O", "O", "O", "O", "O", "O", "O", "O", "O", "O", "O", "O", "O", "O", "O", "O", "O", "O", "O", "O", "O", "O", "O", "O", "O", "O", "In", "In", "In", "Al", "Al", "Al", "Ga", "Ga", "Al", "Al", "Ga", "Ga", "Ga", "Ga", "Ga", "Ga", "Ga", "Ga", "Ga", "Ga", "O", "O", "O", "O", "O", "O", "O", "O", "O", "O", "O", "O", "O", "O", "O", "O", "O", "O", "O", "O", "O", "O", "O", "O", "O", "O", "O", "O", "O", "O", "In", "In", "Al", "Al", "Al", "Al", "Al", "Al", "Al", "Al", "Ga", "Ga", "Ga", "Ga", "Al", "Al", "Al", "Ga", "Ga", "Ga"], "cell": [[12.254, 0.0, 0.0], [0.0, 3.039, 0.0], [5.44789, 0.0, 28.24201]], "positions": [[1.807213, 0.0, 0.622532], [12.730242, 0.0, 6.362171], [11.369602, -0.0, 12.07022], [8.053404, 1.5195, 0.472752], [6.729382, 1.5195, 6.173239], [5.376229, 1.5195, 11.856268], [5.562106, -0.0, 1.388312], [4.20959, 0.0, 7.05991], [2.835469, -0.0, 12.739605], [11.937616, 1.5195, 1.513104], [10.574808, 1.5195, 7.174017], [9.227447, 1.5195, 12.868169], [9.680324, -0.0, 2.61849], [8.329599, 0.0, 8.301455], [6.989416, 0.0, 13.977824], [3.293526, 1.5195, 2.408113], [1.940113, 1.5195, 8.116704], [12.824097, 1.5195, 13.841921], [1.312905, 0.0, 3.150126], [12.206251, 0.0, 8.84253], [7.592171, 1.5195, 3.369769], [6.234962, 1.5195, 9.05645], [5.113081, -0.0, 4.152876], [3.759981, 0.0, 9.833276], [11.309192, 1.5195, 4.282862], [9.955471, 1.5195, 9.96464], [9.189158, 0.0, 5.091398], [7.8338, 0.0, 10.777107], [2.829021, 1.5195, 4.983509], [13.714303, 1.5195, 10.674267], [7.643356, 0.0, 1.820641], [6.290298, 0.0, 7.513007], [4.924625, 0.0, 13.191258], [1.493371, 1.5195, 1.769246], [12.380381, 1.5195, 7.483994], [11.027827, 1.5195, 13.198968], [3.179187, 0.0, 3.818229], [14.080789, 0.0, 9.512928], [9.475447, 1.5195, 3.994569], [8.123246, 1.5195, 9.678642], [10.948994, -0.0, 1.241772], [9.5775, 0.0, 6.895602], [8.234524, 0.0, 12.570346], [4.583113, 1.5195, 1.064699], [3.219071, 1.5195, 6.769042], [14.089096, 1.5195, 12.466212], [12.303668, 0.0, 4.56058], [10.95081, -0.0, 10.2558], [6.105603, 1.5195, 4.481702], [4.747237, 1.5195, 10.165191], [9.984322, 0.0, 17.647865], [8.621337, 0.0, 23.260715], [3.986574, 1.5195, 17.467996], [14.875182, 1.5195, 23.081263], [13.727349, 0.0, 18.384122], [12.364056, 0.0, 23.992563], [7.871295, 1.5195, 18.521034], [6.50766, 1.5195, 24.128948], [5.619939, 0.0, 19.607476], [16.509367, -0.0, 25.222384], [11.45869, 1.5195, 19.445901], [10.096015, 1.5195, 25.057391], [10.860217, 0.0, 14.598407], [9.500835, 0.0, 20.211288], [8.138762, -0.0, 25.824154], [4.861103, 1.5195, 14.724478], [15.751087, 1.5195, 20.34658], [14.387135, 1.5195, 25.96693], [14.572412, 0.0, 15.469874], [13.202304, 0.0, 21.090927], [11.843597, -0.0, 26.707955], [8.681969, 1.5195, 15.64075], [7.314383, 1.5195, 21.262603], [5.947827, 1.5195, 26.871019], [6.522292, 0.0, 16.425554], [5.150311, 0.0, 22.047273], [16.039388, -0.0, 27.675908], [12.406722, 1.5195, 16.288342], [11.040536, 1.5195, 21.898578], [9.689666, 1.5195, 27.513363], [15.816037, 0.0, 18.811823], [14.45387, -0.0, 24.428727], [9.675106, 1.5195, 18.797049], [8.311199, 1.5195, 24.410185], [12.692106, 0.0, 15.187567], [11.324481, 0.0, 20.797651], [9.964907, -0.0, 26.411164], [6.813271, 1.5195, 15.33485], [5.442037, 1.5195, 20.962272], [16.32942, 1.5195, 26.589993], [6.885147, 0.0, 18.226075], [5.521617, 0.0, 23.841633], [12.738468, 1.5195, 18.085101], [11.373574, 1.5195, 23.693534], [9.58, -0.0, 15.903969], [8.219742, 0.0, 21.515052], [6.851283, -0.0, 27.124148], [3.325134, 1.5195, 15.787814], [14.210626, 1.5195, 21.401322], [12.850311, 1.5195, 27.028594]]}}, "run_times": ["r²SCAN relaxation of a strained layer in the DFT code, 2 runs (20 atoms): 33 to 57 s each on 16 vCPUs (AMD EPYC, Intel Xeon).", "r²SCAN bands and permittivity of a strained layer in the DFT code, 2 runs (20 atoms): 156 to 188 s each on 16 vCPUs (AMD EPYC).", "r²SCAN, HSE06, dielectric-dependent hybrid and spin–orbit levels of a strained layer in the DFT code, 2 runs (20 atoms): 87 to 96 s each on 16 vCPUs (AMD EPYC).", "r²SCAN relaxation of the superlattice (100 atoms): 59 s on 16 vCPUs (AMD EPYC)."]}